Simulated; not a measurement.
{"formula": "ScAs", "space_group": "P6_3/mmc", "property": "band gap", "method": {"name": "HSE06, without phonons or spin–orbit coupling", "program": "dft", "known_error": "In our tests HSE06 closed several narrow gaps, of up to 0.3 eV, and an optical one of 0.75 eV. A zero can also be false where the real crystal has a lower symmetry."}, "values": {"band_gap_eV": 0.0}, "measured": ["Measured on ScAs (Fm-3m): band gap 0 eV (metallic, no gap)."], "structure": {"cell": {"a": 3.847, "c": 6.591}, "sites": [["Sc", "2a", 0, 0, 0], ["As", "2c", "1/3", "2/3", 0.25]], "relaxed_in": "r²SCAN", "starting_structure": "a calculated one from the Alexandria database"}, "ground_state": {"method": "r²SCAN", "program": "dft", "energy_above_hull_meV_per_atom": 83, "band_gap_eV": 0.0, "magnetic_order": "none"}, "notes_on_the_results": {"notes": ["The remaining notes are on the crystal's structure and ground state.", "The crystal lies 83 meV per atom above another structure of this formula, a measured one (COD 1527138) in space group Fm-3m."]}, "run_times": {"this_property": ["HSE06 single point with band energies (4 atoms, 196 k-points, bands at 1 k-point): 9 s on 16 vCPUs (Intel Xeon)."]}}